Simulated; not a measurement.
{"film": "amorphous In–Sn oxide (In:Sn = 9:1)", "defect": "an oxygen vacancy", "series": "Oxygen vacancies in amorphous In–Sn oxide (In:Sn = 9:1), from site to site", "method": "Plane-wave PAW DFT in our DFT code, at the one k-point (¼, ¼, ¼) and at the film's own fixed lattice. r²SCAN found the structures, with the middle of a smooth cutoff at 330 eV in the searches and then at 540 eV. HSE06, DD-PBE0 and HISS are single points at those structures, at 510 eV. DD-PBE0 has 1/ε∞ = 0.242 of exact exchange, by the film's calculated ε∞, and HISS is a double range-separated hybrid. An even number of electrons was relaxed without spin, and then tested for a lower magnetic state in r²SCAN, but in the hybrids only at saddles with a narrow gap. \"HSE06, relaxed\" is no single point, but has each structure converged again in HSE06. At each charge DFT relaxed starting structures about the site, and for a full shell that stayed there a learned potential proposed more. The lowest form at the site was taken, which needn't be the lowest in the cell. Where hops were searched, it then settled, step by step, into any lower minimum that it reaches with its electrons kept, either over less than 0.2 eV or, if that minimum is no hop away, by a way no higher than its lowest hop. Values are for the settled form unless they say otherwise. A vacancy lies at that O site of the perfect film which is left over when all O are matched to those by the least movement, so it can move while trapped electrons stay on some of the same metals. An ionised one often settles at another site, and its main level then includes that move. Annealing, which wasn't done, would let an ionised one find lower sites and the glass close up further about it, and so raise its levels. Where no other start held two electrons, some moved metals or an O by 1 to 3 Å to make room for them, and how fast such a form arises is unknown. A formation energy has the Fermi level at the conduction edge, counts O from ½O₂ and H from ½H₂ at rest, and has Kumagai and Oba's correction for a charge's images. A level (q/q′) is the Fermi level at which those charges tie. Levels are counted from the same method's conduction edge in the perfect cell, with its atoms at rest, so a negative one is in the gap and a positive one in the band. That edge is at Γ, from a 2×2×2 mesh. Electrons that spread over more than a quarter of the atoms are the band's, and give no value. Atoms' shares and charges, lengths and harmonic wavenumbers are r²SCAN's. A free energy adds the ideal gas and three modes for each atom that comes or goes, and no other change in the film's vibrations or edges. To see whether the glass itself had relaxed, each full shell's form was undone, with any missing O put back in the best of up to 25 holes. A form one hop away wasn't, and may include such a gain. It's the end of one of the lowest few hops, and others may end lower. A metal counts as bonded to O and to H within 2.65 and 2.45 Å for In and 2.6 and 2.35 Å for Sn. A bond to O is broken or made if it passes that by 0.15 Å on both sides. Coordinates are in Å from the O, the vacant site, the H or the middle of two H.", "film's_making": "The film is modelled by 6 cubic and periodic cells of 153 atoms, with no surface and no hydrogen of their own. They're fully oxidised (In at +3, Sn at +4), so no cation dopes them, and they have no carriers. A learned potential cooled each from a melt, at 30 K/ps from 1,900 to 700 K, at no pressure. Its cations began mixed at random, and cells so small can't show whether they would separate. 6 more of this film's cells were dropped for beginning to crystallise. r²SCAN relaxed the cells to zero pressure, though a cube keeps a shear stress, mostly of 1 to 2 GPa, and aged them: it put a vacancy (neutral, and +2) or a proton at each O, or a hydride beside each metal atom, relaxed, undid that and relaxed again, and kept forms that were over 0.04 eV lower with no O–O or metal–metal bond. A wider search can still find lower ones. A sputtered or ALD film isn't made so, and its structure may differ.", "known_errors": "A random sample of defects was repeated, across some tens of amorphous oxides of In or Sn with various other cations. At the same structures, 34 r²SCAN levels differed in VASP by 0.03 eV, and 70 formation energies by 0.05 (root mean squares; 2 and 4% of the gap). From each method's conduction edge, 136 levels lay on average 0.53 eV higher in r²SCAN than in the RPA with G₀W₀'s edge, and 0.38 higher in HSE06 (20 and 14% of G₀W₀'s gap). DD-PBE0's and HISS's differed from the RPA's by 2 and 4% of it (root mean squares), though their gaps are 19 and 23% wider. None of those was a one-electron level, or that of a hydroxyl's own search. The following tests are of the same methods in amorphous In–Ga–Zn oxides, and not in this film. At 34 sites r²SCAN's search was repeated with twice the effort and another seed. Of their 60 forms, 49 kept their energy within 0.05 eV. Seven came out lower, by up to 0.4 eV (about 30% of r²SCAN's gap), and four higher, by up to 0.75. Forms in five compositions were relaxed again in cells eight times as large, in r²SCAN at the lower cutoff and with no new search. Some bare vacancies then gave their electrons to the band, and fell by 0.4 to 1.5 eV (30% of r²SCAN's gap or more), so the small cell can hold forms that a film wouldn't. They were all three neutral ones whose filled level lay within 0.3 eV of the conduction edge, three of 13 from there to 0.7, and seven of nine at +1 within 0.6, but none of 13 deeper forms. With electrons kept at the defect, 39 levels moved by 0.05 eV (root mean square; 4% of that gap), and 81 formation energies by 0.06, but 20 others, in which more than five atoms move over 0.5 Å, by 0.18 (15%). Where the ionised vacancy barely stays at its site, how far it settles depends on the search. ", "lab_check": "Nothing that this method gives for defects in this film has been checked against measurements. Against six measured amorphous oxides with Sn or Mg, HSE06's gaps were on average 31% too narrow, and HISS's and DD-PBE0's 12 and 15% off (root mean squares). What follows is of the same method in oxides of In, Ga and Zn alone. We found no measured thermodynamic level or formation energy of this defect in an amorphous film, so those and their trends with composition are unchecked. In crystalline ZnO, each method makes the vacancy deep, with no stable +1 charge, as is observed. Its filled level's depth there was 32% (1.0 eV) less than its absorption peak's energy in HSE06, which misses our bar of 0.8 eV, and 9 to 11% less in DD-PBE0 and HISS. With no bar set, 53 neutral vacancies' filled levels in amorphous InGaZnO₄ were compared with the mean optical depths of states in two sorts of transistor, which were put down to vacancies only by comparison with DFT. On average HSE06's were 17 and 31% too shallow, DD-PBE0's 36 and 13% too deep, and HISS's within 15%. HSE06's gap of amorphous InGaZnO₄ is 21% under measured ones, and DD-PBE0's and HISS's are 8 to 9% over.", "cell": {"atoms": "In54 Sn6 O93", "side_Å": 12.55, "film's_density_g/cm³": 6.94}, "site": "cell 5, site 148 (In4), an O that was chosen at random, apart from its cell's others", "that_O_in_the_perfect_film": {"its_metals_(and_how_many_O_each_has)": "In at 2.13 Å (6 O), In at 2.17 Å (6 O), In at 2.21 Å (6 O), In at 2.31 Å (6 O)", "Bader_charge_e": -1.28, "electron's_potential_energy_over_the_mean_at_O_eV": -0.13, "atoms_within_3.5_Å_xyz": "O 0.00 0.00 0.00; In 0.29 -1.95 -0.80; In -0.95 0.58 1.86; In 1.71 1.38 0.22; In -1.24 1.40 -1.35; O 0.71 2.33 -1.39; O -1.27 2.42 0.62; O 1.09 1.11 2.40; O -2.68 -0.35 1.20; O -1.72 -1.72 -1.73; O 1.07 -1.16 -2.63; O 2.99 0.01 -0.86; O -0.84 -3.22 0.57; In -2.68 -2.25 0.13"}, "cell's_gap_eV": {"r²SCAN": 1.13, "HSE06": 2.03, "DD-PBE0": 2.64, "HISS": 2.96, "HSE06, relaxed": 2.07}, "calculated_static_permittivity_in_the_correction": 17.5, "charges": [{"charge": "+2", "starting_structures": "25, of which 5 went to another place or bonding", "has_settled_at_another_O_site": {"its_metals_(and_how_many_O_each_has)": "In at 2.14 Å (6 O), In at 2.15 Å (6 O), In at 2.20 Å (5 O)", "Bader_charge_e": -1.3, "electron's_potential_energy_over_the_mean_at_O_eV": 0.65}, "from_the_chosen_site_Å": 4.97, "film's_change": {"furthest_move": "O by 2.76 Å", "move_over_0.5_Å": "3 O", "bonds_broken": "7 In–O", "bonds_made": "5 In–O"}, "atoms_within_3.5_Å_xyz": "O 0.71 -1.33 -0.04; In -0.51 -1.46 -1.67; O 0.34 2.20 0.85; In -2.00 -0.41 1.22; In 1.37 1.96 -0.89; O -0.12 1.36 -2.20; O -2.28 -1.75 -0.33; In 0.98 1.12 2.51; O -2.60 1.37 0.01; O 2.56 -0.09 1.68; O -0.88 -1.86 2.38; O 2.80 0.48 -1.38; In 2.87 -1.30 -0.15; O -1.21 0.85 2.79; In 0.41 -3.17 0.94; O -1.92 -0.46 -2.77; In -2.14 1.71 -2.15", "formation_energy_eV": {"r²SCAN": 1.27, "HSE06": 1.18, "DD-PBE0": 1.74, "HISS": 2.17, "HSE06, relaxed": 1.25}, "of_which_the_images'_correction_in_r²SCAN_eV": 0.28, "formation_energy_at_the_chosen_site,_before_it_settles_eV": {"r²SCAN": 3.13, "HSE06": 3.08, "DD-PBE0": 3.64, "HISS": 4.16, "HSE06, relaxed": 3.13}}, {"charge": "+1", "starting_structures": "5, of which 4 gave electrons to the conduction band", "trapped_electrons": {"of_the_highest_filled_level": "In with 4 O has 12% (and gains 0.25 e), In with 4 O has 9% (and gains 0.17 e), In with 5 O has 5% (and gains 0.13 e)", "closest_of_those_metals": "In–In at 3.11 Å, against 3.03 in the perfect film"}, "has_settled_at_another_O_site": {"its_metals_(and_how_many_O_each_has)": "In at 2.13 Å (5 O), In at 2.16 Å (5 O), In at 2.17 Å (6 O), In at 2.28 Å (6 O)", "Bader_charge_e": -1.29, "electron's_potential_energy_over_the_mean_at_O_eV": -0.27}, "from_the_chosen_site_Å": 2.86, "film's_change": {"furthest_move": "O by 2.61 Å", "move_over_0.5_Å": "1 O", "bonds_broken": "2 In–O", "bonds_made": "1 In–O"}, "trapped_electrons'_Kohn–Sham_level_eV": {"r²SCAN": -0.02, "HSE06": -0.31, "DD-PBE0": -0.88, "HISS": -0.67, "HSE06, relaxed": -0.3}, "formation_energy_eV": {"r²SCAN": 3.54, "HSE06": 3.45, "DD-PBE0": 3.74, "HISS": 4.31, "HSE06, relaxed": 3.48}, "of_which_the_images'_correction_in_r²SCAN_eV": 0.1}, {"charge": "0", "starting_structures": "69, of which 51 gave electrons to the conduction band and 2 went to another place or bonding", "trapped_electrons": {"of_the_highest_filled_level": "In with 4 O has 19% (and gains 0.68 e), In with 5 O has 13% (and gains 0.44 e)", "closest_of_those_metals": "In–In at 2.89 Å, against 3.88 in the perfect film"}, "film's_change": {"furthest_move": "In by 1.20 Å", "move_over_0.5_Å": "1 In", "bonds_broken": "3 In–O"}, "atoms_within_3.5_Å_xyz": "In -0.30 -0.41 1.63; In 0.31 -1.90 -0.77; In 1.87 1.56 0.17; In -1.34 1.62 -1.41; O 0.72 1.98 -1.49; O 1.13 1.04 2.23; O -2.44 -0.34 1.15; O -1.17 2.59 0.51; O -1.69 -1.71 -1.73; O 1.06 -1.12 -2.62; O 3.03 0.03 -0.83; O -0.85 -3.30 0.57; In -2.64 -2.27 0.12", "trapped_electrons'_Kohn–Sham_level_eV": {"r²SCAN": -0.44, "HSE06": -0.95, "DD-PBE0": -1.54, "HISS": -1.47, "HSE06, relaxed": -1.03}, "formation_energy_eV": {"r²SCAN": 4.04, "HSE06": 3.74, "DD-PBE0": 3.74, "HISS": 4.18, "HSE06, relaxed": 3.73}}], "level_(+2/0)_from_the_conduction_edge_eV": {"r²SCAN": 1.39, "HSE06": 1.28, "DD-PBE0": 1.0, "HISS": 1.01, "HSE06, relaxed": 1.24}, "stable_charge_at_the_conduction_edge,_before_any_hop": {"r²SCAN": "+2", "HSE06": "+2", "DD-PBE0": "+2", "HISS": "+2", "HSE06, relaxed": "+2"}, "those_methods_agree_on_it": true, "levels_with_every_charge_at_the_chosen_site_eV": {"(+2/0)": {"r²SCAN": 0.45, "HSE06": 0.33, "DD-PBE0": 0.05, "HISS": 0.01, "HSE06, relaxed": 0.3}}, "notes": ["At charge +1, in r²SCAN, HSE06 and relaxed HSE06, the highest filled level lies over the conduction edge or within 0.6 eV of it, so in a larger cell the band may take its electrons.", "At charge 0, r²SCAN's search found a way under 0.2 eV high on which it gives electrons to the conduction band.", "At charge 0, the first starts gave no form, so further ones moved metals or an O by 1 to 3 Å, and how fast this one arises is unknown.", "At charge 0, a start in which the vacancy went to another site lay 0.4 eV lower in the search."], "note_on_the_runs": "A run of rough relaxations has up to four, with the time of all and the steps of the longest.", "run_times": ["rough r²SCAN relaxations of a search, in our DFT code, 35 runs (152 to 153 atoms): 115 to 1,398 s each on 4 vCPUs (AMD EPYC, Intel Xeon).", "relaxations with a learned potential, and not DFT, 2 runs (152 atoms): 6 to 7 s each on one shared H100.", "r²SCAN relaxation and single point, in our DFT code, 5 runs (152 to 153 atoms): 189 to 372 s each on 8 vCPUs (AMD EPYC, Intel Xeon).", "single points in HSE06, DD-PBE0, HISS, with the search for lower states, in our DFT code, 3 runs (152 to 153 atoms): 36 to 86 s each on one H100.", "HSE06 relaxation and single point, in our DFT code, 3 runs (152 atoms): 407 to 551 s each on 16 vCPUs (AMD EPYC).", "single points in HSE06, DD-PBE0, HISS, with the search for lower states, in our DFT code, 2 runs (152 atoms): 792 to 1,253 s each on 16 vCPUs (AMD EPYC, Intel Xeon).", "HSE06 relaxation and single point, in our DFT code, 2 runs (152 to 153 atoms): 23 to 53 s each on one H100.", "the molecule O₂ in each method, in our DFT code (2 atoms): 290 s on 8 vCPUs (AMD EPYC).", "r²SCAN force constants by finite differences, in our DFT code (153 atoms): 473 s on 8 vCPUs (Intel Xeon).", "single points in r²SCAN, HSE06, DD-PBE0, HISS, with the search for lower states, in our DFT code (153 atoms): 2,232 s on 32 vCPUs (AMD EPYC).", "single points in HSE06, with the search for lower states, in our DFT code (153 atoms): 894 s on 32 vCPUs (AMD EPYC)."]}